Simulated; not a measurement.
{"property": "formation energy and charge levels of a defect in a 2D semiconductor or insulator", "host": "monolayer PtSe₂ (1T)", "formula": "PtSe2", "defect": "Zn on a site of Se", "symbol": "Zn_Se", "series": ["Atoms on a site of Se, in monolayer PtSe₂, with what is put in changing", "Monolayers with Zn on the site of an anion, with the host changing"], "method": "Plane-wave PAW DFT in our DFT code, on a free-standing monolayer that repeats only in its plane, with no symmetry and no vibrations. r²SCAN+rVV10 made 67 rough relaxations in a cell of 36 sites at one k-point, from different sites, remade bonds, random moves and net spins, and from the lowest neutral shapes among 120 relaxations in a learned potential. The search had no starts from the learned potential PET-MAD. In 3,051 other cases its starts gave a neutral form over 0.1 eV (4% of a typical gap) below the other first starts' in 1.0%, and such a form of another defect in 2.4%. That test covered only neutral states. r²SCAN+rVV10 relaxed the lowest few at each charge in the main cell of 75 sites at Γ, and HSE06, which has no dispersion here, relaxed the lowest few of those, and each charge's shape at the next. r²SCAN+rVV10 also tried HSE06's lowest. rev-vdW-DF2 relaxed only r²SCAN+rVV10's lowest, or failing that HSE06's. Each of these three functionals has its own lattice, which is held. Forces were brought under 0.025 eV/Å. The charges from −2 to +2 were tried. The screened hybrid is a single point on HSE06's structure. It is r²SCAN with a share of exact exchange that follows the sheet's calculated screening, from 6% at short range to 100% at long range. Spin–orbit coupling is only in the values that name it, which are single points with any moment along the normal. Each listed charge's lowest state in the main cell was tested by our DFT code's search for lower electronic states. A charged cell is corrected to a lone defect by our own form of the dielectric-slab correction (after Komsa and others, Phys. Rev. X 4, 031044), with r²SCAN+rVV10's static polarisabilities and the far atoms' potentials.", "lab_check_and_known_error": "This kind missed its lab check for levels, sites and ionisation energies, and passed it for the type of doping. The levels were measured by tunnelling in Mo and W dichalcogenides on substrates, while these sheets are free, and are themselves uncertain by 0.1 to 0.35 eV. With spin–orbit shifts added, HSE06's one-electron levels missed 21 measured depths by 0.30 eV on average (14% of the gap, against a mark of 10%), mostly by being shallower, and ordered 87% of clearly different pairs rightly. Its charge transition levels missed 12 by 0.29 eV (15%), the screened hybrid's by 0.27 (14%), and both ordered only 55% rightly. HSE06 had the measured type of doping in 24 of 26 cases, and the site, shape or spin in 10 of 14, some of them measured on thicker crystals, and two hosts' ionisation energies missed by 3% on average. Before doubtful measurements were set aside those were 25 of 29, 10 of 15 and, for three hosts, 6%. No formation energy was checked against a measurement. In r²SCAN+rVV10, and mostly in Mo and W dichalcogenides, a cell about twice as large moved formation energies and levels by 0.02 eV on average (under 1% of the mean energy or gap), though a shallow carrier's can move by 0.2. In that functional VASP repeated 49 formation energies to 0.02 eV on average (0.7% of their mean size), and 99 levels to under 0.01 eV (0.3% of the gap). In 59 cases from across this kind, a search with three times the starts found an HSE06 state that was over 0.1 eV lower (4% of a typical gap) at 10 of 195 charges, by up to 0.85 eV, though at none in a Mo or W dichalcogenide.", "definitions": "A defect counts as named while its guests stay near their sites and no other atom leaves its own by most of a bond. Other defects of the same atoms, such as swaps, weren't searched in full. Charge transition levels are thermodynamic, between the lowest shapes and spins found at each charge, and include the weakly screened energy of charging a sheet in vacuum. Of the band gaps, only the screened hybrid's and G₀W₀'s have that energy too, so a level just beyond another method's edge (a negative depth) can be inside a free sheet's gap. The screened hybrid's depths can be a few tenths of an eV too large, as its gap is mostly wider than G₀W₀'s and lacks spin–orbit coupling. A substrate or a dielectric would narrow the gap, and make donors and acceptors shallower. A carrier spreads over the cell if its mean weight on the outer half of the atoms is over 60% of that on all. A charge that is only such a carrier isn't counted, and a method that doesn't hold a charge has no value for its levels. A defect that is positive at mid-gap acts as a donor, and one that is negative as an acceptor, while a neutral one may still be a deep trap. There two charges are given where a level lies within 0.1 eV, and a neutral defect's spread carrier counts as given up. The screening length is 2π times the in-plane polarisability. One-electron levels are Kohn–Sham eigenvalues above that method's valence band, aligned by the far atoms with no charge correction. They're among the ten bands on either side of the last filled one, less those that spread over the cell. Without spin or spin–orbit coupling each holds two electrons. HSE06's solid reservoirs have r²SCAN+rVV10's cells, which are scaled to its own minimum unless they hold layers, chains or molecules. In a limit that is rich in one of the host's elements, the monolayer sets the other's, and no further compound is considered. A method in which the monolayer is unstable against its elements has no such limits. Heights count from the bent sheet, and nearest atoms are in Å from the defect's middle, with z along the normal. Moments are Hirshfeld's. A small v is a vacancy.", "notes": ["HSE06 suits metals poorly, so its formation energies that rest on metallic Pt are less sure, though the levels don't rest on that. In HSE06, r²SCAN+rVV10 and rev-vdW-DF2 that metal has a cohesion of about 4.9, 6.1 and 5.9 eV an atom.", "Zn_Se(+2) fits the model of its charge poorly, so its correction is less sure.", "Zn_Se(-2) fits the model of its charge poorly, so its correction is less sure.", "In the screened hybrid the charge -2 is stable over less than 0.15 eV, which is within the method's error."], "host_values": {"lattice_constants_Å": {"HSE06": [3.692], "r²SCAN+rVV10": [3.684], "rev-vdW-DF2": [3.719]}, "bonds_in_HSE06_Å": {"Pt–Se": [2.5]}, "band_gap_eV": {"HSE06": 1.98, "screened hybrid": 2.47, "r²SCAN+rVV10": 1.57, "rev-vdW-DF2": 1.3, "r²SCAN+rVV10 with spin–orbit coupling": 1.4, "G₀W₀ from r²SCAN, on HSE06's structure": 2.35}, "valence_band_from_the_vacuum_eV": {"HSE06": -6.13, "screened hybrid": -6.44, "r²SCAN+rVV10": -5.95, "rev-vdW-DF2": -5.86, "r²SCAN+rVV10 with spin–orbit coupling": -5.75}, "static_screening_length_in_r²SCAN+rVV10_Å": 45.9, "formation_energy_eV_per_formula_unit": {"HSE06": -1.55, "r²SCAN+rVV10": -1.06, "rev-vdW-DF2": -0.88}}, "formation_energy_when_neutral_eV": {"caution": "Some of these results are doubtful; see the notes after them.", "from hcp Zn and solid Se (P3_121)": {"HSE06": 1.65, "r²SCAN+rVV10": 1.74, "rev-vdW-DF2": 1.5}, "on the two limits": "They are lower bounds, since a guest's own compounds with the host's elements may form first, which can raise them by several eV.", "Pt-rich, with Zn from hcp Zn": {"HSE06": 0.88, "r²SCAN+rVV10": 1.21, "rev-vdW-DF2": 1.07}, "Se-rich, with Zn from hcp Zn": {"HSE06": 1.65, "r²SCAN+rVV10": 1.74, "rev-vdW-DF2": 1.5}, "notes_on_the_results": {"caution": ["The defect overlaps its images, so this value depends on the cell's size. In r²SCAN+rVV10 it moves by +0.17 eV from Γ to the zone's boundary."]}}, "charge_with_the_Fermi_level_at_mid_gap": {"HSE06": "0", "screened hybrid": "0", "r²SCAN+rVV10": "0", "rev-vdW-DF2": "0"}, "charges_stable_within_the_gap": {"HSE06": [1, 0, -1], "screened hybrid": [1, 0, -1, -2]}, "charge_transition_levels": [{"transition": "(+2/+1)", "from_the_vacuum_eV": {"HSE06": -6.51, "screened hybrid": -6.57, "r²SCAN+rVV10": -6.51, "rev-vdW-DF2": -6.43, "r²SCAN+rVV10 with spin–orbit coupling": -6.52}, "above_the_valence_band_eV": {"HSE06": -0.38, "screened hybrid": -0.13, "r²SCAN+rVV10": -0.56, "rev-vdW-DF2": -0.57, "r²SCAN+rVV10 with spin–orbit coupling": -0.77}, "below_the_conduction_band_eV": {"HSE06": 2.36, "screened hybrid": 2.6, "r²SCAN+rVV10": 2.13, "rev-vdW-DF2": 1.87, "r²SCAN+rVV10 with spin–orbit coupling": 2.17}}, {"transition": "(+1/0)", "from_the_vacuum_eV": {"HSE06": -5.82, "screened hybrid": -5.84, "r²SCAN+rVV10": -5.75, "rev-vdW-DF2": -5.67, "r²SCAN+rVV10 with spin–orbit coupling": -5.7}, "above_the_valence_band_eV": {"HSE06": 0.31, "screened hybrid": 0.6, "r²SCAN+rVV10": 0.2, "rev-vdW-DF2": 0.19, "r²SCAN+rVV10 with spin–orbit coupling": 0.05}, "below_the_conduction_band_eV": {"HSE06": 1.66, "screened hybrid": 1.87, "r²SCAN+rVV10": 1.38, "rev-vdW-DF2": 1.11, "r²SCAN+rVV10 with spin–orbit coupling": 1.34}}, {"transition": "(0/-1)", "from_the_vacuum_eV": {"HSE06": -4.73, "screened hybrid": -4.73, "r²SCAN+rVV10": -4.7, "rev-vdW-DF2": -4.75, "r²SCAN+rVV10 with spin–orbit coupling": -4.72}, "above_the_valence_band_eV": {"HSE06": 1.41, "screened hybrid": 1.71, "r²SCAN+rVV10": 1.25, "rev-vdW-DF2": 1.11, "r²SCAN+rVV10 with spin–orbit coupling": 1.03}, "below_the_conduction_band_eV": {"HSE06": 0.57, "screened hybrid": 0.76, "r²SCAN+rVV10": 0.32, "rev-vdW-DF2": 0.19, "r²SCAN+rVV10 with spin–orbit coupling": 0.36}}, {"transition": "(-1/-2)", "from_the_vacuum_eV": {"HSE06": -4.06, "screened hybrid": -4.03, "r²SCAN+rVV10": -3.97, "rev-vdW-DF2": -4.0, "r²SCAN+rVV10 with spin–orbit coupling": -3.91}, "above_the_valence_band_eV": {"HSE06": 2.08, "screened hybrid": 2.41, "r²SCAN+rVV10": 1.98, "rev-vdW-DF2": 1.86, "r²SCAN+rVV10 with spin–orbit coupling": 1.84}, "below_the_conduction_band_eV": {"HSE06": -0.1, "screened hybrid": 0.06, "r²SCAN+rVV10": -0.41, "rev-vdW-DF2": -0.56, "r²SCAN+rVV10 with spin–orbit coupling": -0.45}}], "agreement_of_the_methods": "HSE06, r²SCAN+rVV10 and rev-vdW-DF2 agree on the sign of the formation energy from the elements, and span 0.24 eV, or 14% of the largest. HSE06, screened hybrid, r²SCAN+rVV10 and rev-vdW-DF2 agree on its charge at mid-gap. From the vacuum, the 4 functionals' (+2/+1) levels span 0.14 eV, or 7% of HSE06's gap. From the vacuum, the 4 functionals' (+1/0) levels span 0.17 eV, or 9% of HSE06's gap. From the vacuum, the 4 functionals' (0/-1) levels span 0.05 eV, or 3% of HSE06's gap. From the vacuum, the 4 functionals' (-1/-2) levels span 0.09 eV, or 5% of HSE06's gap.", "states": [{"charge": 2, "method": "HSE06", "net_spin_μB": 0, "structure": "One Zn lies 0.20 Å outwards from a site of Se, with 3 Pt at 2.58 Å.", "Bader_charges_e": ["Zn +0.61"], "one_electron_levels_in_the_gap_eV": {"HSE06": ["0.94 (×2): empty, 59% on Se, 33% on Pt, 8% on Zn", "1.75: empty, 42% on Se, 31% on Pt, 28% on Zn"], "r²SCAN+rVV10 with spin–orbit coupling": ["0.27 (×2): empty", "0.48 (×2): empty", "1.22 (×2): empty"]}, "charge_correction_eV": 2.96, "nearest_atoms": ["Zn 0.00 0.00 1.48", "Pt 1.82 1.05 -0.02", "Pt -1.82 1.05 -0.02", "Pt 0.00 -2.10 -0.02", "Se 0.00 2.13 -1.34", "Se -1.84 -1.06 -1.34", "Se 1.84 -1.06 -1.34", "Se 3.65 -0.01 1.31", "Se 1.82 3.17 1.31", "Se -1.83 -3.16 1.31", "Se -3.65 -0.01 1.31", "Se -1.82 3.17 1.31", "Se 1.83 -3.16 1.31"]}, {"charge": 1, "method": "HSE06", "net_spin_μB": 1, "structure": "One Zn lies 0.11 Å sideways from a site of Se, with 3 Pt at 2.46, 2.53 and 2.57 Å.", "largest_moments_μB": ["Se 0.37", "Pt 0.15", "Se 0.08", "Zn 0.05"], "Bader_charges_e": ["Zn +0.63"], "one_electron_levels_in_the_gap_eV": {"HSE06": ["0.33: up, filled, 67% on Se, 26% on Pt, 7% on Zn", "0.96: up, empty, 59% on Se, 34% on Pt, 7% on Zn", "1.95: up, empty, 49% on Se, 36% on Pt, 15% on Zn", "1.10: down, empty, 58% on Se, 34% on Pt, 8% on Zn", "1.14: down, empty, 62% on Se, 29% on Pt, 9% on Zn"], "r²SCAN+rVV10 with spin–orbit coupling": ["0.16: filled", "0.48 (×2): empty", "0.67: empty", "1.38: empty"]}, "charge_correction_eV": 0.75, "nearest_atoms": ["Zn 0.00 0.00 1.33", "Pt -0.03 -2.08 0.01", "Pt -1.84 1.21 0.01", "Pt 1.79 1.22 0.01", "Se 1.78 -0.94 -1.27", "Se -1.84 -0.94 -1.28", "Se -0.02 2.28 -1.32", "Se 1.80 -3.12 1.30", "Se 3.61 0.11 1.33", "Se -3.66 0.11 1.33", "Se -1.86 -3.12 1.29", "Se -1.85 3.32 1.32", "Se 1.80 3.33 1.32"]}, {"charge": 0, "method": "HSE06", "net_spin_μB": 2, "structure": "One Zn lies 0.09 Å inwards from a site of Se, with 3 Pt at 2.48 Å.", "largest_moments_μB": ["Se 0.32", "Se 0.32", "Se 0.32", "Pt 0.17", "Pt 0.17", "Pt 0.17", "Zn 0.08"], "Bader_charges_e": ["Zn +0.66"], "one_electron_levels_in_the_gap_eV": {"HSE06": ["0.37 (×2): up, filled, 67% on Se, 27% on Pt, 6% on Zn", "1.31 (×2): down, empty, 61% on Se, 31% on Pt, 8% on Zn"], "r²SCAN+rVV10 with spin–orbit coupling": ["0.21: filled", "0.38: filled", "0.70: empty", "0.88: empty"]}, "nearest_atoms": ["Zn 0.00 0.00 1.21", "Pt 0.00 -2.18 0.01", "Pt -1.88 1.09 0.01", "Pt 1.88 1.09 0.01", "Se 1.83 -1.05 -1.26", "Se -1.83 -1.05 -1.26", "Se 0.00 2.11 -1.26", "Se 3.70 0.01 1.30", "Se 1.86 3.20 1.30", "Se -3.70 0.01 1.30", "Se -1.86 3.20 1.30", "Se 1.84 -3.21 1.30", "Se -1.84 -3.21 1.30"], "next_states_found": [{"higher_by_eV": {"HSE06": 0.15}, "net_spin_μB": 0, "structure": "One Zn lies 0.10 Å inwards from a site of Se, with 3 Pt at 2.47 and 2.50 (×2) Å. Its moments are opposed (a broken-symmetry state), so this isn't a true gap between multiplets."}, {"higher_by_eV": {"HSE06": 0.27}, "net_spin_μB": 0, "structure": "One Zn lies 0.10 Å inwards and 0.21 Å sideways from a site of Se, with 3 Pt at 2.41, 2.44 and 2.63 Å."}]}, {"charge": -1, "method": "HSE06", "net_spin_μB": 1, "structure": "One Zn lies 0.18 Å inwards and 0.08 Å sideways from a site of Se, with 3 Pt at 2.41 and 2.49 (×2) Å.", "largest_moments_μB": ["Se 0.26", "Se 0.23", "Pt 0.15", "Pt 0.14"], "Bader_charges_e": ["Zn +0.68"], "one_electron_levels_in_the_gap_eV": {"HSE06": ["0.53: up, filled, 65% on Se, 29% on Pt, 6% on Zn", "0.71: up, filled, 68% on Se, 26% on Pt, 6% on Zn", "0.84: down, filled, 66% on Se, 27% on Pt, 7% on Zn", "1.32: down, empty, 60% on Se, 33% on Pt, 7% on Zn"], "r²SCAN+rVV10 with spin–orbit coupling": ["0.44: filled", "0.60: filled", "0.64: filled", "0.88: empty"]}, "charge_correction_eV": 0.71, "nearest_atoms": ["Zn 0.00 0.00 1.11", "Pt -0.01 -2.14 0.00", "Pt 1.86 1.20 0.00", "Pt -1.88 1.20 0.00", "Se 1.80 -0.96 -1.25", "Se -1.82 -0.96 -1.25", "Se -0.01 2.22 -1.27", "Se 1.82 -3.17 1.27", "Se 3.66 0.10 1.30", "Se -1.84 -3.17 1.27", "Se -3.69 0.10 1.30", "Se -1.86 3.30 1.29", "Se 1.85 3.31 1.29"]}, {"charge": -2, "method": "HSE06", "net_spin_μB": 0, "structure": "One Zn lies 0.24 Å inwards from a site of Se, with 3 Pt at 2.44 Å.", "Bader_charges_e": ["Zn +0.72"], "one_electron_levels_in_the_gap_eV": {"HSE06": ["0.05: filled, 79% on Se, 14% on Pt, 7% on Zn", "0.81 (×2): filled, 68% on Se, 27% on Pt, 5% on Zn"], "r²SCAN+rVV10 with spin–orbit coupling": ["0.63 (×2): filled", "0.77 (×2): filled"]}, "charge_correction_eV": 2.91, "nearest_atoms": ["Zn 0.00 0.00 1.05", "Pt 0.00 -2.20 -0.01", "Pt -1.91 1.10 -0.01", "Pt 1.90 1.10 -0.01", "Se 1.82 -1.05 -1.25", "Se -1.82 -1.05 -1.25", "Se 0.00 2.10 -1.25", "Se -3.71 0.03 1.26", "Se -1.88 3.21 1.26", "Se 1.83 -3.22 1.27", "Se 3.71 0.03 1.26", "Se 1.88 3.21 1.26", "Se -1.84 -3.22 1.27"]}], "run_times": ["r²SCAN+rVV10 single point in our DFT code (36 atoms): 16 s on 4 vCPUs (AMD EPYC).", "r²SCAN+rVV10 rough relaxations of the search, up to eight in turn, in our DFT code, 17 runs (36 atoms): 45 to 925 s each on 4 vCPUs (AMD EPYC 9755).", "relaxations with a learned potential, and not DFT (36 atoms): 3 s on one shared H100.", "r²SCAN+rVV10 single point in our DFT code, 7 runs (75 atoms): 33 to 216 s each on 16 vCPUs (AMD EPYC, AMD EPYC 9755).", "r²SCAN+rVV10 relaxation in our DFT code, 8 runs (75 atoms): 110 to 806 s each on 16 vCPUs (AMD EPYC 9755).", "HSE06 single point in our DFT code (75 atoms): 15 s on one H200.", "HSE06 relaxation in our DFT code, 11 runs (75 atoms): 11 to 25 s each on one H100.", "HSE06 search for a lower electronic state in our DFT code, 5 runs (75 atoms): 27 to 35 s each on one H100.", "r²SCAN+rVV10 search for a lower electronic state in our DFT code, 6 runs (75 atoms): 409 to 2,537 s each on 16 vCPUs (AMD EPYC 9755).", "screened hybrid single point in our DFT code (75 atoms): 23 s on one H200.", "screened hybrid single point with a search for a lower electronic state in our DFT code, 5 runs (75 atoms): 38 to 93 s each on one H100.", "rev-vdW-DF2 single point in our DFT code (75 atoms): 21 s on 16 vCPUs (AMD EPYC).", "rev-vdW-DF2 relaxation with a search for a lower electronic state in our DFT code, 5 runs (75 atoms): 87 to 242 s each on 16 vCPUs (AMD EPYC 9755).", "r²SCAN+rVV10 spin–orbit single point in our DFT code (75 atoms): 12 s on one H100.", "r²SCAN+rVV10 spin–orbit single point with a search for a lower electronic state in our DFT code, 5 runs (75 atoms): 25 to 122 s each on one H100."]}